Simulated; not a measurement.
{"property": "capture of carriers at a defect's level", "host": "monoclinic HfO₂", "formula": "HfO2", "space_group": "P2_1/c", "defect": "Lu on a site of Hf next to S on a site of O", "symbol": "Lu_Hf–S_O", "level": "(0/-1)", "lies_on": "site 2 of O's 2 kinds (3 Hf at a mean 2.08 Å in the crystal)", "series": ["Capture at the levels of Lu_Hf–S_O in monoclinic HfO₂", "Capture at the (0/-1) level of Lu_Hf in monoclinic HfO₂, alone and with a neighbouring defect", "Capture at the (0/-1) level of S_O in monoclinic HfO₂, alone and with a neighbouring defect"], "method": "Every value is calculated by DFT, and not measured, in our plane-wave PAW DFT code. Each is under its method's name: the screened hybrid HSE06; DD-r²SCAN, which is r²SCAN with a share of 1/ε∞ = 0.22 of unscreened exact exchange; the middle-range hybrid HISS; or plain r²SCAN, whose gap is too narrow. The cell has 144 sites, on r²SCAN's lattice, with one mean-value k-point and smooth cutoffs centred on 510 eV (HSE06 and HISS) and 540 eV (DD-r²SCAN and r²SCAN). Each charge's start came from a search of many sites, shapes and spins in r²SCAN and HSE06, on an earlier build. HSE06 relaxed those starts. To find two states that a downhill path joins, one charge's structure is then given the other charge and relaxed. Each method relaxed both states at those spins, and followed each along the line through the minima, with closed shells kept unpolarised. Lower electronic states were searched for at both minima's structures, and not at the other points. The points take a looser SCF tolerance than the default, which moved a test's energy by under 0.2 meV. Where the carrier leaves its orbital on the defect, the difference of the two curves is extended as a straight line. Levels have Kumagai and Oba's correction (Phys. Rev. B 89, 195205), and count from that method's own band edges. The ions beyond the cell are added, as a second vibration that a point charge displaces, to the relaxation energies, Huang–Rhys factors, light, barriers and cross-sections. Cross-sections follow Alkauskas, Yan and Van de Walle (Phys. Rev. B 90, 075202), on each method's anharmonic curves. All take HSE06's electron–phonon coupling with the bands within 26 meV of the edge, uncorrected for the cell's charge, and a point charge's Sommerfeld factor at HSE06's harmonic mean mass. That analysis is by our own code. There is no spin–orbit coupling, dispersion term, vibrational entropy or narrowing of the gap by vibrations.", "lab_check": {"result": "This kind missed most of the marks that were set before it was compared with measurements. Only its levels passed. The figures are HSE06's, mostly for Si, Ge and GaN, and no gate oxide or silicon nitride was checked.", "levels": "Passed in HSE06 and DD-r²SCAN, and missed in the other two. 55 of 57 were found, and missed by 0.13 eV on average (10% of the gap), and by up to 0.67. DD-r²SCAN's missed by 0.13, HISS's by 0.18 and r²SCAN's by 0.28. Differences within a host missed by 0.14 eV, which is 90% of their mean size, though those over 0.2 eV had the right sign in 93% of pairs. The only three in oxides (Ga₂O₃ and ZnO) were all about 0.4 eV too shallow (34 to 71% of their depth). HSE06's gaps of GaN and AlN are 8% too narrow, and the other hybrids' 5 to 16% too wide. Oxides' gaps may be further off.", "relaxation_energies": "Missed. 20 were too large by 0.17 eV on average (53% of the measured mean), as an offset and not a factor, and the other hybrids' were larger still. In GaN about 0.07 eV of that comes from how the measured ones are defined. Changes within a host were good to 28%, and those over 0.1 eV had the right sign in 96% of pairs. Ten phonon energies were 37% too low, largely as they leave out the ions beyond the cell.", "light": "Missed. All 16 energies were too low, by 0.45 eV on average (17%; DD-r²SCAN's missed by 12% and HISS's by 11%) and by up to 1.3 in ZnO, though changes over 0.2 eV within a host all had the right sign. Ten widths in GaN were within 11% on average, but their order was unreliable.", "cross_sections": "Missed badly. 30 of 44 got a value. The 16 that release under three times their relaxation energy were off by a median factor of 10, and by up to 10⁵. The other 14 were off by a median factor of about 6,000, and by up to 10¹⁰ or more, nearly all too low, as were all 7 at attractive centres.", "barriers": "Missed. The cross-sections' own had a value for only 11, which missed by 0.02 eV on average, or as much as their size. Of the 16 classical barriers on the curves, 8 were under 0.1 eV, and the rest were 0.12 to 2.3 eV. So a high barrier or a small cross-section here doesn't show that the real capture is slow."}, "known_error": "A random sample, of 69 levels of 25 defects, was repeated in HSE06 in a cell about twice as large, at one k-point. In gaps over 2 eV the levels moved by 0.3% of the gap on average, the relaxation energies by 1.5% of their mean and the barriers by 5% of theirs. In narrower gaps those were 1.3%, 7% and 27%, the last mostly in a few cases. Cross-sections typically moved under twofold, but at worst by over 10⁵ (in Ge). By the later, fuller set of those repeats, about one in nine distances between the minima, and one in seven Huang–Rhys factors, moved by 10% or more. Searching 26 crossings in all coordinates changed their barriers by about 20% of their mean, and lowered 5 by over 0.1 eV. In a small cell, VASP's HSE06 repeated 172 sums of the two relaxation energies to 0.3% of their mean in the wider gaps, and to 0.5% in the narrower. In one more it ended in another electronic state, and was 55% higher. A barrier that rests on an extended curve is rough. Searching 61 defects again, with three times the random moves, found a lower state at 7 of their 183 stable charges (4%).", "definitions": "Q is the mass-weighted distance along the straight line from the higher charge's minimum (x = 0) to the lower's (x = 1). A charge's relaxation energy is its energy at the other's structure above its own minimum. Its phonon energy is from the cell's curvature along Q about that minimum, and its Huang–Rhys factor counts the phonons in its relaxation. A barrier on the curves is the least classical energy at which the two states meet, with the carrier at its band's edge. Tunnelling or a crossing off the line can make a real activation energy far lower, and a repulsive centre's field adds to it. Marcus's is (released − λ)²/4λ, for the mean relaxation energy λ, where the two are within twofold. A capture is inverted if it releases more than the final charge's relaxation energy. Light's energies are vertical ones, between the level and that band's edge. They're given where they lie in the gap and both charges keep the carrier on the defect, and don't show that it glows. A width is at half height, for a Gaussian. It takes one vibration along the line for all those in the cell, and so is narrower than they would give wherever soft and stiff ones both take part. A cross-section is for direct capture by many phonons alone, into one final structure, and is the coefficient over √(3kT/m), with the density-of-states mass. It leaves out capture through excited or hydrogen-like states, other vibrations, Auger capture and light, so a real one can be far larger. The carrier is taken to be in its band, though many oxides trap holes by themselves. A host's atom between the sites, with an empty site beside it, has sometimes just swung aside by about 1 Å, with its bonds whole. A small v is a vacancy.", "notes_with_values_in_HSE06_unless_they_name_another_method": ["In this host HSE06 traps a hole with no defect, about 0.11 eV from its band's edge. So a defect binds one only by as much as its level is deeper than that.", "Some of these results are doubtful; see the notes after them."], "band_gap_eV": {"HSE06": 5.72, "DD-r²SCAN": 6.58, "HISS": 6.58, "r²SCAN": 4.59}, "level_above_valence_band_eV": {"HSE06": 1.9, "DD-r²SCAN": 2.32, "HISS": 2.4, "r²SCAN": 1.22}, "distance_between_the_minima_u½Å": {"HSE06": 2.81, "DD-r²SCAN": 2.8, "HISS": 2.78, "r²SCAN": 2.58}, "longest_move_of_an_atom_Å": {"HSE06": 0.24, "DD-r²SCAN": 0.24, "HISS": 0.25, "r²SCAN": 0.22}, "part_of_each_relaxation_energy_from_ions_beyond_the_cell_eV": 0.28, "states": [{"charge": 0, "net_spin_μB": 1, "structure_in_HSE06": "One S lies between the sites, with 8 O at 2.35 to 3.00 Å, 3 Hf at 2.44 to 2.76 Å and 1 Lu at 2.89 Å. One Lu lies on a 7-fold site of Hf, with 6 O at 2.13 to 2.30 Å and 1 S at 2.89 Å. A 3-fold site of O is empty, 1.03 Å from the S and 2.20 Å from the Lu. Those two atoms are 2.89 Å apart. Only an atom's twelve nearest neighbours are counted, and others may be as near as the last.", "relaxation_energy_eV": {"HSE06": 1.04, "DD-r²SCAN": 1.06, "HISS": 1.12, "r²SCAN": 0.88}, "phonon_energy_meV": {"HSE06": 30, "DD-r²SCAN": 31, "HISS": 32, "r²SCAN": 29}, "Huang_Rhys_factor": {"HSE06": 28.0, "DD-r²SCAN": 29.0, "HISS": 29.0, "r²SCAN": 24.0}}, {"charge": -1, "net_spin_μB": 0, "structure_in_HSE06": "One S lies 0.82 Å from a 3-fold site of O, with 3 Hf at 2.38 to 2.91 Å, 1 Lu at 2.64 Å and 8 O at 2.66 to 3.00 Å. One Lu lies on a 7-fold site of Hf, with 6 O at 2.14 to 2.33 Å and 1 S at 2.64 Å. Those two atoms are 2.64 Å apart. Only an atom's twelve nearest neighbours are counted, and others may be as near as the last.", "relaxation_energy_eV": {"HSE06": 1.36, "DD-r²SCAN": 1.4, "HISS": 1.46, "r²SCAN": 1.16}, "phonon_energy_meV": {"HSE06": 33, "DD-r²SCAN": 34, "HISS": 35, "r²SCAN": 33}, "Huang_Rhys_factor": {"HSE06": 36.0, "DD-r²SCAN": 36.0, "HISS": 37.0, "r²SCAN": 30.0}}], "electron_capture": {"reaction": "Lu_Hf–S_O(0) + e⁻ → Lu_Hf–S_O(-1)", "centre": "neutral", "energy_released_eV": {"HSE06": 3.82, "DD-r²SCAN": 4.26, "HISS": 4.17, "r²SCAN": 3.36}, "barrier_rests_on_an_extended_curve_in": "HSE06", "Marcus's_barrier_eV": {"HSE06": 1.43, "DD-r²SCAN": 1.86, "HISS": 1.61, "r²SCAN": 1.35}, "emitted_light_eV": {"HSE06": 2.45, "DD-r²SCAN": 2.86, "HISS": 2.71, "r²SCAN": 2.2}, "its_width_at_0_K_eV": {"HSE06": 0.61, "DD-r²SCAN": 0.62, "HISS": 0.64, "r²SCAN": 0.57}, "absorbed_light_that_frees_the_carrier_eV": {"HSE06": 4.85, "DD-r²SCAN": 5.32, "HISS": 5.29, "r²SCAN": 4.24}, "direct_multiphonon_cross_section_at_300_K_cm²": {"HSE06": 2.5e-24, "DD-r²SCAN": "under 1e-24", "HISS": "under 1e-24", "r²SCAN": 1.9e-23}, "in_HSE06": {"coupling_eV_per_u½Å": 0.015, "coupling_taken_at": "Lu_Hf–S_O(-1)", "Sommerfeld_factor_at_300_K": 1.0, "coefficient_at_300_K_cm³_per_s": 2.3e-17, "cross_section_cm²": {"150 K": "under 1e-24", "450 K": 1.4e-22}, "its_activation_energy_near_300_K_eV": 0.24}}, "hole_capture": {"reaction": "Lu_Hf–S_O(-1) + h⁺ → Lu_Hf–S_O(0)", "centre": "attractive", "energy_released_eV": {"HSE06": 1.9, "DD-r²SCAN": 2.32, "HISS": 2.4, "r²SCAN": 1.22}, "barrier_rests_on_an_extended_curve_in": "DD-r²SCAN, HISS and r²SCAN", "barrier_on_the_curves_eV": {"r²SCAN": 0.05}, "Marcus's_barrier_eV": {"HSE06": 0.1, "DD-r²SCAN": 0.24, "HISS": 0.24, "r²SCAN": 0.01}, "emitted_light_eV": {"HSE06": 0.87, "DD-r²SCAN": 1.26, "HISS": 1.28, "r²SCAN": 0.34}, "its_width_at_0_K_eV": {"HSE06": 0.47, "DD-r²SCAN": 0.47, "HISS": 0.49}, "absorbed_light_that_frees_the_carrier_eV": {"HSE06": 3.27, "DD-r²SCAN": 3.72, "HISS": 3.87, "r²SCAN": 2.38}, "doubts_on_the_cross_section": "With the coupling at Lu_Hf–S_O(-1) instead, HSE06 gives 8.2e-18 cm². An attractive centre often captures much faster through its hydrogen-like states.", "direct_multiphonon_cross_section_at_300_K_cm²": {"HSE06": 1e-16, "DD-r²SCAN": 4.5e-19, "HISS": 4.5e-19, "r²SCAN": 1.2e-14}, "its_range_among_the_hybrids_in_decades": 2.3, "in_HSE06": {"coupling_eV_per_u½Å": 0.0085, "coupling_taken_at": "Lu_Hf–S_O(0)", "Sommerfeld_factor_at_300_K": 15.0, "coefficient_at_300_K_cm³_per_s": 6.7e-10, "cross_section_cm²": {"150 K": 8.6e-17, "450 K": 1.7e-16}, "its_activation_energy_near_300_K_eV": 0.02}}, "agreement_between_methods": {"the_level_lies": {"in the gap's lower half": "HSE06, DD-r²SCAN, HISS and r²SCAN"}, "the_lower_barrier_on_the_curves_is": {"the hole's": "HSE06, DD-r²SCAN, HISS and r²SCAN"}, "the_electron's_capture_is": {"inverted": "HSE06, DD-r²SCAN, HISS and r²SCAN"}, "the_hole's_capture_is": {"inverted": "HSE06, DD-r²SCAN, HISS and r²SCAN"}, "range_of_λ_among_the_hybrids_as_percent_of_its_mean": 7}, "atoms_in_HSE06": {"orbital_that_takes_the_carrier": "By Löwdin's projections at x = 0.5 and one k-point, which can make like atoms differ, it has 53% on S1 (mostly p) and 18% on O7 (mostly p), and 2% on the half of the atoms that is furthest from the defect.", "bonds_and_near_distances_that_change_most_Å_from_0_to_-1": ["S1–O7 2.35 → 2.74", "S1–Lu1 2.894 → 2.636", "Hf3–S1 2.759 → 2.912", "Hf6–S1 3.477 → 3.584", "O5–Hf5 2.234 → 2.151", "Hf4–S1 3.240 → 3.157", "O10–Hf3 2.224 → 2.297"], "columns": "atom | place at x = 0, in Å from the defect's middle | move to x = 1, in Å | moments at x = 0 and 1, in μB | Bader charges likewise", "nearest_atoms": ["S1 | 0.08 -0.05 1.24 | -0.02 0.03 -0.24 | 0.49 0.00 | -0.78 -1.21", "Lu1 | -0.42 -0.33 -1.59 | 0.01 -0.01 0.02 | 0.04 0.00 | 2.22 2.20", "O1 | 0.78 1.32 -2.23 | 0.00 -0.01 -0.02 | 0.00 0.00 | -1.37 -1.37", "O2 | 1.45 -1.32 -1.18 | 0.03 -0.02 -0.06 | 0.02 0.00 | -1.37 -1.37", "O3 | -1.10 -1.80 -3.02 | 0.00 -0.01 -0.01 | 0.00 0.00 | -1.41 -1.41", "O4 | -1.97 0.95 -0.51 | -0.08 0.01 -0.02 | 0.01 0.00 | -1.42 -1.41", "O5 | -1.52 -1.88 -0.32 | -0.06 -0.06 -0.05 | 0.04 0.00 | -1.40 -1.41", "O6 | -1.58 0.80 -3.23 | 0.00 0.00 0.00 | 0.00 0.00 | -1.41 -1.41", "Hf1 | -1.02 2.11 1.10 | 0.02 -0.02 0.04 | 0.03 0.00 | 2.67 2.66", "Hf2 | 2.33 -0.81 0.64 | -0.05 0.00 0.00 | 0.02 0.00 | 2.68 2.67", "O7 | -0.19 1.42 3.06 | -0.10 0.13 0.17 | 0.26 0.00 | -1.23 -1.36", "O8 | 1.06 -2.43 1.25 | 0.03 -0.04 0.00 | 0.03 0.00 | -1.34 -1.35", "O9 | 0.86 2.92 1.28 | -0.01 0.03 0.04 | 0.00 0.00 | -1.37 -1.37", "Hf3 | -1.27 -0.28 3.64 | 0.04 0.06 -0.03 | 0.00 0.00 | 2.76 2.75", "Hf4 | -3.04 -0.68 0.64 | 0.03 0.01 -0.02 | 0.00 0.00 | 2.78 2.77", "Hf5 | -2.63 -2.86 -1.99 | 0.00 -0.01 -0.01 | 0.00 0.00 | 2.77 2.77", "Hf6 | 1.64 2.34 3.23 | -0.07 -0.02 0.02 | 0.01 0.00 | 2.77 2.77", "O10 | -2.34 -1.80 4.86 | 0.00 0.00 -0.01 | 0.00 0.00 | -1.41 -1.41"]}, "curves_in_HSE06": {"columns": "x | Q in u½Å | the cell's energy in eV above its own minimum, of Lu_Hf–S_O(0) | of Lu_Hf–S_O(-1). Brackets mark a point that the curve leaves out, as one charge's electrons are changing their state there or before it, and a dash one that wasn't obtained.", "points": ["-1.56 | -4.38 | 2.577 | (6.799)", "-1.17 | -3.28 | 1.412 | (5.216)", "-0.79 | -2.23 | 0.621 | 3.590", "-0.41 | -1.16 | 0.158 | 2.195", "0.00 | 0.00 | 0.000 | 1.079", "0.25 | 0.70 | 0.052 | 0.599", "0.50 | 1.41 | 0.202 | 0.263", "0.75 | 2.11 | 0.438 | 0.065", "1.00 | 2.81 | 0.752 | 0.000", "1.37 | 3.84 | 1.339 | 0.138", "1.76 | 4.96 | (2.141) | 0.603", "2.16 | 6.07 | – | 1.411", "2.56 | 7.19 | – | 2.620"]}, "host_crystal": {"primitive_cell_Å": ["5.1136 0.0000 -0.0068", "0.0000 5.1816 0.0000", "-0.8647 0.0000 5.2237"], "supercell_matrix": [[-1, 2, -1], [1, 2, 1], [2, -1, -1]], "nearest_image_Å": 12.4, "means_over_directions_in_r²SCAN": {"optical_permittivity": 4.55, "static_permittivity": 17.6, "mean_longitudinal_optical_phonon_meV": 83}, "masses_of_one_band_and_valley_in_HSE06": {"electron": {"density_of_states": 1.6, "harmonic_mean": 1.3}, "hole": {"density_of_states": 3.1, "harmonic_mean": 2.7}}}, "notes_on_the_results": {"notes_with_values_in_HSE06_unless_they_name_another_method": ["In Lu_Hf–S_O(0), S has left its site.", "Lu_Hf–S_O(0) is never the lowest charge (a negative U), by at least 0.42 eV: +1 and -1 are equal at 2.33 eV from the valence band's edge."]}, "run_times": ["HSE06 relaxation and search for lower electronic states in our DFT code, 3 runs (144 atoms): 31 to 38 s each on one H100.", "HSE06 in our DFT code: both charges' relaxations, the points of both curves, and the searches for lower electronic states (144 atoms): 247 s on one H100.", "HSE06 relaxation of the perfect supercell, and band edges in the primitive cell, in our DFT code (144 atoms): 19 s on one H200.", "HSE06 electron–phonon couplings with the band edges in our DFT code (144 atoms): 174 s on one H100.", "DD-r²SCAN in our DFT code: both charges' relaxations, the points of both curves, and the searches for lower electronic states (144 atoms): 330 s on one H100.", "DD-r²SCAN relaxation of the perfect supercell, and band edges in the primitive cell, in our DFT code (144 atoms): 17 s on one H200.", "HISS in our DFT code: both charges' relaxations, the points of both curves, and the searches for lower electronic states (144 atoms): 314 s on one H100.", "HISS relaxation of the perfect supercell, and band edges in the primitive cell, in our DFT code (144 atoms): 49 s on one H200.", "r²SCAN in our DFT code: both charges' relaxations, the points of both curves, and the searches for lower electronic states (144 atoms): 1,262 s on 32 vCPUs (AMD EPYC 9755).", "r²SCAN relaxation of the perfect supercell, and band edges in the primitive cell, in our DFT code (144 atoms): 20 s on 32 vCPUs (AMD EPYC)."]}